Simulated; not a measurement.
{"formula": "Ca3ScTa3N8", "space_group": "R-3m", "property": "spin–orbit splittings at the band edges", "method": {"name": "r²SCAN with spin–orbit coupling", "program": "dft", "known_error": "In our tests on 11 semiconductors with no atom heavier than tellurium, r²SCAN's split-off energies were typically 5% under the measured ones (in Carrier and Wei, arXiv:cond-mat/0403409), while its gaps are usually too narrow, and its spin splittings have had only one test against measurement (Sakano et al., arXiv:1205.3005)."}, "notes": ["The bands, and so the gap, were made self-consistent with spin–orbit coupling, with no atom moved.", "The crystal has an inversion, which with time reversal keeps every level twofold, so no band's spins are split."], "caution": "The crystal's structure or ground state is in some doubt; see the notes after the results.", "values": {"r²SCAN_gap_without_the_coupling_eV": 0.12, "r²SCAN_gap_with_the_coupling_eV": 0.11, "valence_top_at": "Γ", "conduction_bottom_at": "Γ", "valence_spin_splitting_meV": 0, "valence_spin_splitting_coefficient_α_eV_Å": 0, "conduction_spin_splitting_meV": 0, "conduction_spin_splitting_coefficient_α_eV_Å": 0}, "structure": {"cell": {"a": 6.303, "c": 16.726}, "sites": [["Ca", "9d", 0.5, 0, 0.5], ["Sc", "3a", 0, 0, 0], ["Ta", "9e", 0.5, 0, 0], ["N", "6c", 0, 0, 0.2623], ["N", "18h", 0.1609, 0.8391, 0.6007]], "relaxed_in": "r²SCAN", "starting_structure": "a calculated one from the Alexandria database"}, "ground_state": {"method": "r²SCAN", "program": "dft", "energy_above_hull_meV_per_atom": 83, "magnetic_order": "none"}, "notes_on_the_results": {"notes": ["Without the coupling, neither edge is a threefold level that lies clear of the other bands, so no split-off energy is given.", "The remaining notes are on the crystal's structure and ground state.", "In r²SCAN, a gap as narrow as this crystal's is often half the real one, or less."]}, "run_times": {"this_property": ["r²SCAN+SOC single point with band energies (15 atoms, 108 k-points, with a search for the band edges over many further k-points): 15 s on 16 vCPUs (AMD EPYC)."]}}